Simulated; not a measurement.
{"formula": "Co2FeAl", "space_group": "Fm-3m", "property": "lattice thermal conductivity", "of": {"temperature_K": 600}, "method": {"name": "the phonons' Boltzmann equation with three-phonon, four-phonon and isotope scattering but none by electrons or spins, and wave-like tunnelling between branches, on forces from r²SCAN", "program": "The DFT code, phono3py 4.13 and FourPhonon 1.3, with our own scripts for the force constants", "known_error": "In our test on six metals, against the lattice's part in published calculations that have the electrons' scattering, three came within 15% and three were about 2 to 4 times too high, and four carbides and nitrides that we checked for their high values were 4 to 9 times too high."}, "notes": ["The crystal is taken as perfectly ordered, and any mixing of its elements on one kind of site, as in a solid solution, would usually lower the conductivity, and greatly if their masses differ widely.", "The conductivity is a mean over directions, for the perfect lattice as it is at 0 K, whether or not that survives to this temperature.", "The force constants were fitted to the forces in 72 randomly displaced supercells, without the long-range forces of Born charges, which need a gap.", "The forces are those of its ferromagnetic order at 0 K. Heat that the spins carry is left out, and so is their scattering of phonons.", "In r²SCAN the crystal has no gap, or one of under 0.1 eV. Heat that electrons carry, which is most of a good metal's, is left out, and so is their scattering of phonons. In our test, InAs, InSb and black phosphorus, whose calculated gaps are under 0.1 eV, came within 13% of their measured conductivities. Cu, TiC and θ-TaN came within 15% of the lattice's part in published calculations that have that scattering, but W was 4 times as high. Al was about 2 to 3.5 times as high as published even without it.", "The strongest bonds set the cubic forces' share, which says little of a loosely held atom.", "The carriers' medians are weighted by the heat that each mode carries, and that of the free path needn't be the product of the other two. These medians follow whichever modes still carry the heat, so more scattering can raise them.", "Branches are counted from the lowest at each wavevector.", "The phonons' mesh has 3,375 wavevectors, and a listed mode's share of the heat is that of all its equivalent wavevectors together. The modes nearest Γ also stand for the longer waves that the mesh misses, so their shares, and those of the lowest frequencies, depend on the mesh.", "Tunnelling between branches is in the conductivity, and is left out of the shares of the heat and of the medians. Tunnelling isn't calculated again for any figure in grains, with one isotope or without four-phonon scattering.", "The grains' walls are taken to scatter every phonon.", "The heat capacity and the diffusivity too are the vibrations' alone.", "The supercells' electrons are smeared by 0.2 eV, which weakens any anomaly that comes from the Fermi surface.", "Wavevectors q are in the reciprocal axes of the conventional cell.", "The remaining notes are on the crystal's structure and ground state.", "r²SCAN can give a metal moments that are too large, or that the real one lacks, and can choose the wrong order."], "values": {"conductivity_W_per_m_K": 23, "isotopically_pure_conductivity_W_per_m_K": 23, "conductivity_in_100_nm_grains_W_per_m_K": 17, "lattice_thermal_diffusivity_mm2_per_s": 6.5, "isochoric_heat_capacity_MJ_per_m3_K": 3.54, "heat_carriers": {"median_free_path_nm": 18, "median_speed_km_per_s": 3.5, "median_lifetime_ps": 5.4, "percent_of_heat_capacity_that_carries_half_the_heat": 5.4}, "frequency_below_which_heat_is_carried_cm-1": {"50%": 156, "90%": 230}, "percent_of_heat_by_frequency_cm-1": {"0 to 50": 7, "50 to 75": 9, "75 to 100": 13, "100 to 125": 8, "125 to 150": 8, "150 to 175": 13, "175 to 200": 15, "200 to 225": 13, "225 to 250": 9, "over 250": 4}, "percent_of_heat_by_branch": {"1": 28, "2": 21, "3": 28, "4": 7, "5": 7, "6": 4, "7 to 12": 5}, "modes_that_carry_the_most_heat": [{"branch": 3, "at": "q = (1/15, 1/15, 1/15)", "equivalent_wavevectors": 8, "frequency_cm-1": 51, "speed_km_per_s": 7.3, "lifetime_ps": 32, "percent_of_heat": 2.9}, {"branch": 3, "at": "q = (2/15, 0, 0)", "equivalent_wavevectors": 6, "frequency_cm-1": 49, "speed_km_per_s": 6.2, "lifetime_ps": 53, "percent_of_heat": 2.5}, {"branch": 3, "at": "q = (1/5, 1/15, 1/15)", "equivalent_wavevectors": 24, "frequency_cm-1": 89, "speed_km_per_s": 6.8, "lifetime_ps": 12, "percent_of_heat": 2.2}, {"branch": 3, "at": "q = (2/15, 2/15, 0)", "equivalent_wavevectors": 12, "frequency_cm-1": 79, "speed_km_per_s": 6.9, "lifetime_ps": 16, "percent_of_heat": 1.6}, {"branch": 2, "at": "q = (1/15, 1/15, 1/15)", "equivalent_wavevectors": 8, "frequency_cm-1": 25, "speed_km_per_s": 3.7, "lifetime_ps": 60, "percent_of_heat": 1.5}, {"branch": 1, "at": "q = (1/15, 1/15, 1/15)", "equivalent_wavevectors": 8, "frequency_cm-1": 25, "speed_km_per_s": 3.7, "lifetime_ps": 60, "percent_of_heat": 1.5}, {"branch": 1, "at": "q = (1/3, 1/5, 1/15)", "equivalent_wavevectors": 48, "frequency_cm-1": 79, "speed_km_per_s": 3.9, "lifetime_ps": 13, "percent_of_heat": 1.3}, {"branch": 2, "at": "q = (1/5, 1/15, 1/15)", "equivalent_wavevectors": 24, "frequency_cm-1": 58, "speed_km_per_s": 4.5, "lifetime_ps": 16, "percent_of_heat": 1.2}], "heat_capacity_weighted_anharmonic_linewidth_percent_of_frequency": 0.81, "cubic_forces_at_classical_thermal_displacements_percent_of_harmonic": 17, "four_phonon_percent_of_heat_carrying_phonons_scattering": 15, "tunnelling_percent_of_conductivity": 2}, "structure": {"cell": {"a": 5.659}, "sites": [["Co", "8c", 0.25, 0.25, 0.25], ["Fe", "4a", 0, 0, 0], ["Al", "4b", 0.5, 0.5, 0.5]], "relaxed_in": "r²SCAN", "starting_structure": "a calculated one from the Materials Project"}, "ground_state": {"method": "r²SCAN", "program": "dft", "energy_above_hull_meV_per_atom": 0, "magnetic_order": "ferromagnetic"}, "notes_on_the_results": {"notes": ["The conductivity would be 25% higher without four-phonon scattering, and 3% lower in the relaxation-time approximation.", "Our own correction for the longest sound waves, which phono3py's mesh samples poorly, gives 5% of the conductivity.", "A separate calculation of its harmonic spectrum, by frozen waves, found no imaginary mode at its own wavevectors."]}, "run_times": {"this_property": ["Drawing of randomly displaced supercells: 1 s on 4 vCPUs (AMD EPYC).", "r²SCAN single point, 76 runs (spin-polarised): from 25 s (16 atoms, 100 k-points) to 4.0 min (32 atoms, 48 k-points) on 16 vCPUs, summing to 2.1 h.", "phono3py and FourPhonon, phonon Boltzmann transport with three-phonon scattering and randomly sampled four-phonon processes, after a fit of force constants to given forces (4 atoms, 3,375 three-phonon q-points): 88 s on 16 vCPUs (AMD EPYC).", "Together these used 33 vCPU-hours."]}}